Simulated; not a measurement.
{"formula": "Ca3UN4", "space_group": "P2/c", "property": "refractive index and optical absorption", "method": {"name": "r²SCAN by independent particles, moved to HSE06's gap, without excitons, local fields, phonons or spin–orbit coupling", "program": "dft", "known_error": "In our tests on 54 crystals with direct gaps over 1.2 eV, it missed the refractive index measured below the gap by 3% on average, while Abbe numbers were about a quarter too high, and absorption near the edge was often only half the measured."}, "notes": ["The onsets share the error of HSE06's gap. In our three tests on gaps that end in an empty f level, HSE06 without spin–orbit coupling lay 0 to 1.1 eV above the measured optical gap.", "Coordinates of k are in the reciprocal axes of the conventional cell.", "The remaining notes are on the crystal's structure and ground state.", "In our tests against measurement, r²SCAN bound U₂N₃ too strongly, by 0.12 to 0.15 eV per atom, though it had UN's formation energy right.", "The gap in r²SCAN is typically 20 to 30% too narrow, by our tests.", "With spin–orbit coupling a gap in r²SCAN is usually too narrow, so it needn't be nearer the real one than the gap without."], "caution": "Some of these results are doubtful; see the notes after them.", "structure": {"cell": {"a": 6.047, "b": 6.913, "c": 6.064, "beta": 110.71}, "sites": [["Ca", "2e", 0, 0.118, 0.25], ["Ca", "2e", 0, 0.6257, 0.25], ["Ca", "2f", 0.5, 0.8762, 0.25], ["U", "2f", 0.5, 0.3702, 0.25], ["N", "4g", 0.2673, 0.1529, 0.034], ["N", "4g", 0.2939, 0.4007, 0.5027]], "relaxed_in": "r²SCAN", "starting_structure": "a guess, made by putting other elements into another crystal's structure, and relaxing or resizing it with learned potentials"}, "values": {"refractive_index_at_long_wavelengths": 2.45, "electronic_permittivity": 6.0, "refractive_index_at_589_nm": 2.6, "refractive_index_at_589_nm_by_polarisation": {"at 5° from a": 2.5, "along b": 2.62, "nearly perpendicular to the ab plane": 2.66}, "birefringence_at_long_wavelengths": 0.138, "birefringence_at_589_nm": 0.163, "abbe_number": 12, "onset_of_direct_absorption_at_1_per_μm_eV": 3.12, "onset_above_band_gap_eV": 0.24, "onset_of_direct_absorption_at_10_per_μm_eV": 3.5, "direct_absorption_at_589_nm_per_μm": 0, "efficiency_of_an_ideal_solar_cell_0.5_μm_thick_by_direct_absorption_percent": 3.7}, "ground_state": {"method": "r²SCAN", "program": "dft", "energy_above_hull_meV_per_atom": 0, "magnetic_order": "none"}, "notes_on_the_results": {"notes": ["Every transition is moved up by 1.24 eV, which makes the least direct gap 2.89 eV, as in HSE06. That is also its band gap.", "The transition across r²SCAN's least direct gap, at the zone-boundary point k = (0.5, 0.5, 0), is weak: its Kane energy 2|p|²/m is 0.01 eV, as a mean over polarisations. The first transition at that point whose mean Kane energy is 1 eV or more lies 2.61 eV higher.", "Some polarisation reaches 1 per μm at 3.04 eV, and at 3.21 eV all of them do, a spread of 0.17 eV. The first polarisation lies along b and the last perpendicular to the bc plane, 90° apart.", "Up to 10 eV, the mean ε₂, smoothed by 0.1 eV, has peaks of 6.4 at 4.3 eV and 6.5 at 6.1 eV.", "Sunlight (AM1.5G) offers 2.5 mA/cm² above the band gap of 2.89 eV, of which a film 500 nm thick on a mirror, with no reflection at its front, absorbs 1.6. With only the radiative loss of a perfect absorber with that gap, a film's efficiency would be 3.7%.", "With an empty 5f shell, the real absorption can begin far under HSE06's gap. UO₃'s begins about 1 eV under it (Wei et al., Chem. Sci. 16, 6744, 2025), and uranyl salts absorb from 2.5 eV (Skrodzki et al., Sci. Rep. 8, 11629, 2018), though our HSE06 gives UO₂F₂ a gap of 5.0 eV. If p, d or f levels of uranium form a band edge, spin–orbit coupling mixes them, which can brighten a weak or forbidden transition, though not one that parity forbids, and can shrink the spread between polarisations. r²SCAN misplaces the f levels of uranium, so the transitions from or to them are unreliable.", "Spin–orbit coupling, which is left out, narrows the least direct gap by 0.16 eV, and may move the onsets by as much. The Abbe number would be lower, with the edge so near to blue light."]}, "run_times": {"this_property": ["HSE06 single point with band energies (16 atoms, 40 k-points, bands at 6 k-points): 3.4 min on 16 vCPUs (Intel Xeon).", "r²SCAN single point with independent-particle optics (16 atoms, 72 k-points, 36-point k-mesh for the optics, 169 bands, k·p interpolation between the k-points): 2.6 min on 4 vCPUs (Intel Xeon).", "r²SCAN single point with independent-particle optics (16 atoms, 72 k-points, 1 k-point for the optics, 78 empty bands): 56 s on 4 vCPUs (Intel Xeon).", "Together these used 68 vCPU-minutes."]}}